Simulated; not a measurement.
{"material": "amorphous Si₆₆Ba₃₄ oxide", "family": "silicate glasses and oxynitrides", "design": {"base": "Si", "second": "Ba", "second_percent": 34, "third": null, "third_percent": 0, "fourth": null, "fourth_percent": 0, "nitrogen": 0}, "nominal_atomic_percent": {"Ba": 12.78, "O": 62.41, "Si": 24.81}, "method": "The learned potential PET-MAD-S 1.6 cooled 6 melts of about 101 atoms (starting temperature 4000 to 4400 K) at 88 to 96 K/ps, with its pressure corrected to DFT's, to 45% of their starting temperature, and then to 300 K in a few ps. r²SCAN+rVV10 then relaxed each glass's atoms and volume at 0 K. Springs kept the hot anions from pairing. So fast a quench leaves more disorder than a real glass has, and the composition may really crystallise or unmix. VASP then calculated the cells in r²SCAN+rVV10 at one k-point, without spin. A cell counts as relaxed if no force is over 0.15 eV/Å. A learned potential proposes how the ions follow a strain or a field, and directions in which it slides are pinned. That can leave one cell's modulus a fifth too high. The moduli are Voigt's averages, an upper bound. Neighbours are counted within 1.32 times the cation's usual distance to its three nearest anions, and their means are over the cations. The mean bond length averages each kind of bond's median. The formation energy is from the elements' crystals and molecules, whose runs had their own cutoff and k-meshes, with no correction. The electrons' responses are plain r²SCAN's. The spectrum is of independent electrons on a finer mesh, with the empty bands raised by HSE06's shift. Tauc's line is fitted where α is 30,000 to 200,000 per cm, and no gap is given where it ends well below the cells' lowest transitions. The index is at 633 nm, from ε∞ in a finite field, with that spectrum's dispersion.", "check_against_measurements": {"summary": "Against measurements on dense films and bulk glasses of oxides and oxynitrides, this method's mean error, and its root-mean-square error in a change, were: density 1% low and 5% (45 cases); Young's modulus 18% low and 21% (29 cases); index 1% high and 3% (34 cases); dielectric constant κ 3% low and 37% (76 cases); Tauc gap 13% low and 23% (31 cases, and 1 with no value). Over amorphous materials of all sorts, they were 1% high and 2% for 50 bond lengths, and 1% high and 13% for 53 coordination numbers. No formation energy or thermal conductivity was compared.", "properties": {"density": {"bar": "met", "least_change_taken_as_resolved": "12%"}, "Young's modulus": {"bar": "missed, with an error in a change of 21% (23% among films), against a bar of 11% and 64% for predicting no change", "least_change_taken_as_resolved": "26%"}, "refractive index": {"bar": "missed, with an error in a change of 4.1% among films, against a bar of 3.5% and 19% for predicting no change", "least_change_taken_as_resolved": "7%"}, "dielectric constant κ": {"bar": "missed, with an error in a change of 37% (45% among films), against a bar of 15% and 90% for predicting no change", "least_change_taken_as_resolved": "57%"}, "Tauc gap": {"bar": "missed, with an error in a change of 23%, against a bar of 9% and 39% for predicting no change", "least_change_taken_as_resolved": "26%"}, "mean bond length": {"bar": "missed, with an error in a change of 2.7% among films, against a bar of 2% and 22% for predicting no change", "least_change_taken_as_resolved": "4%"}, "mean coordination number": {"bar": "missed, with an error in a change of 13% (15% among films), against a bar of 10% and 69% for predicting no change", "least_change_taken_as_resolved": "17%"}}}, "density_g_per_cm3": {"mean": 3.67, "standard_error": 0.036, "cells": 6}, "youngs_modulus_gpa": {"mean": 56.138, "standard_error": 1.651, "cells": 6}, "refractive_index": {"mean": 1.624, "standard_error": 0.009, "cells": 4}, "static_dielectric_constant": {"mean": 8.328, "standard_error": 0.095, "cells": 4}, "tauc_gap_ev": {"mean": 6.232, "standard_error": 0.1, "cells": 4}, "mean_coordination": {"mean": 5.22, "standard_error": 0.037, "cells": 6}, "mean_bond_length_angstrom": {"mean": 2.206, "standard_error": 0.012, "cells": 6}, "formation_energy_ev_per_atom": {"mean": -3.136, "standard_error": 0.004, "cells": 6}, "reuss_lower_bound_on_youngs_modulus_gpa": 51.082, "neighbours": {"Ba": {"O": {"number": 7.584, "median_distance_angstrom": 2.798}}, "O": {"Ba": {"number": 1.549, "median_distance_angstrom": 2.798}, "Si": {"number": 1.594, "median_distance_angstrom": 1.631}}, "Si": {"O": {"number": 4.007, "median_distance_angstrom": 1.631}}}, "spectrum": {"note": "Near and below the gap it includes the defect states that so fast a quench leaves.", "photon_energy_ev": [5.2, 5.7, 6.2, 6.7, 7.2, 7.7, 8.2, 8.7, 9.2], "epsilon_2": [0.0, 0.002, 0.027, 0.11, 0.265, 0.535, 0.933, 1.444, 1.82]}, "notes_on_the_results": {"remarks": ["HSE06's highest filled and lowest empty levels at Γ, which may be a defect's, lie 5.82, 5.42, 5.62, 5.52 eV apart in the cells. It puts the six levels on each side of the gap 1.09 eV further apart, on average, than r²SCAN does.", "Tauc's line is fitted to the cells' mean r²SCAN spectrum of independent electrons, raised by that much, where α is 30,000 to 200,000 cm⁻¹. α first reaches 10,000 cm⁻¹ at 6.45 eV and 100,000 cm⁻¹ at 7.65 eV.", "The cells' own indices are 1.639, 1.641, 1.611, 1.607, and those cells' mean density is 3.690 g/cm³."]}, "run_times": ["melt and quench on the learned potential PET-MAD-S 1.6, 6 runs (99 to 101 atoms): 3,402 to 7,316 s each on 4 vCPUs (AMD EPYC, Intel Xeon).", "r²SCAN+rVV10 relaxation in VASP, 6 runs (99 to 101 atoms): 375 to 1,752 s each on 16 vCPUs (AMD EPYC, Intel Xeon).", "r²SCAN response to a field in VASP, 4 runs (101 atoms): 921 to 1,876 s each on 16 vCPUs (AMD EPYC, Intel Xeon).", "r²SCAN+rVV10 force constants in VASP, 4 runs (101 atoms): 423 to 724 s each on 16 vCPUs (AMD EPYC, Intel Xeon).", "r²SCAN+rVV10 elastic constants in VASP, 6 runs (99 to 101 atoms): 765 to 1,608 s each on 16 vCPUs (AMD EPYC, Intel Xeon).", "HSE06 levels in VASP, 4 runs (101 atoms): 267 to 347 s each on 16 vCPUs (AMD EPYC, Intel Xeon).", "r²SCAN optical spectrum in VASP, 4 runs (101 atoms): 506 to 1,217 s each on 16 vCPUs (AMD EPYC, Intel Xeon)."]}